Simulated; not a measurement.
{"formula": "La2Pd3CuP4", "space_group": "P-4m2", "property": "relaxed structure and formation energy", "method": {"name": "r²SCAN", "program": "dft", "known_error": "On compounds other than oxides and halides in our tests, it missed measured formation enthalpies by 0.06 eV per atom and volumes by 1.6% on average. Its competing phases and elements may have used any of our builds. Put on one zero, their energies agreed within 0.13 meV per atom in nine of ten, but about one magnetic run in fifty ended in another state."}, "notes": ["A learned potential took the relaxation's first steps, and DFT finished it. No distortion of lower symmetry was looked for, except any that an order of spins or orbitals brings, so the crystal may be unstable against one.", "The hull is built from a list of measured and predicted phases of these elements, in the same method. Most of those were relaxed by a learned potential and then loosely by DFT, which in a few left the potential's cell as it was.", "In our tests the cohesive energies of 22 transition metals missed by 0.4 eV per atom on average, and a compound carries its elements' errors in proportion.", "The states at the Fermi level are averaged over about 0.1 eV.", "A label such as Pd1 counts that element's sites, in the structure's order.", "Our list of phases has no other structure of this formula, so none was compared."], "structure": {"cell": {"a": 4.316, "c": 9.546}, "sites": [["La", "2g", 0, 0.5, 0.2518], ["Pd", "1a", 0, 0, 0], ["Pd", "2g", 0, 0.5, 0.6126], ["Cu", "1b", 0.5, 0.5, 0], ["P", "1c", 0.5, 0.5, 0.5], ["P", "1d", 0, 0, 0.5], ["P", "2g", 0, 0.5, 0.8701]], "relaxed_in": "r²SCAN", "before_relaxation": {"source": "a calculated one from the Alexandria database", "space_group": "P-4m2", "cell": {"a": 4.329, "c": 9.581}, "sites": [["La", "2g", 0, 0.5, 0.2521], ["Pd", "1a", 0, 0, 0], ["Pd", "2g", 0, 0.5, 0.614], ["Cu", "1b", 0.5, 0.5, 0], ["P", "1c", 0.5, 0.5, 0.5], ["P", "1d", 0, 0, 0.5], ["P", "2g", 0, 0.5, 0.8703]]}}, "values": {"formation_energy_eV_per_atom": -1.003, "energy_above_hull_meV_per_atom": 36, "cohesive_energy_eV_per_atom": 4.76, "band_gap_eV": 0.0, "states_at_fermi_level_per_eV_per_atom": 0.27, "unenhanced_sommerfeld_coefficient_mJ_per_K2_per_mol_of_atoms": 0.63, "density_g_per_cm3": 7.33, "volume_Å3_per_atom": 17.78, "magnetic_order": "none", "dimensions_of_bonding": 3, "is_polar": false, "nearest_neighbours_Å": {"Pd–P": 2.41, "Cu–P": 2.49, "La–P": 3.2}, "neighbours": {"La": "8 P (4 at 3.20 and 4 at 3.27 Å), 7 Pd (2 at 3.23, 4 at 3.32 and 1 at 3.44 Å) and 2 Cu at 3.23 Å [1 more P at 3.64 Å]", "Pd1": "4 P at 2.49 Å, 4 Cu at 3.05 Å and 4 La at 3.23 Å [PdP₄ tetrahedron, angles 104 to 120°]", "Pd2": "5 P (4 at 2.41 and 1 at 2.46 Å) and 5 La (4 at 3.32 and 1 at 3.44 Å) [distorted PdP₅ square pyramid]", "Cu": "4 P at 2.49 Å, 4 Pd at 3.05 Å and 4 La at 3.23 Å [CuP₄ tetrahedron, angles 104 to 120°]", "P1 and P2": "4 Pd at 2.41 Å and 4 La at 3.20 Å", "P3": "3 Pd (1 at 2.46 and 2 at 2.49 Å), 2 Cu at 2.49 Å and 4 La at 3.27 Å"}, "shortest_distances_of_other_pairs_Å": {"Pd–Pd": 3.73}, "lowest_mixture_of_other_formulas": [{"formula": "La2Pd4P3", "space_group": "I-4m2", "share_of_atoms": 0.6, "formation_energy_eV_per_atom": -1.188, "structure_is_by_analogy": true}, {"formula": "LaCu2P2", "space_group": "I4/mmm", "share_of_atoms": 0.167, "formation_energy_eV_per_atom": -0.835, "structure_is_from": "Alexandria"}, {"formula": "LaCuP2", "space_group": "Pnma", "share_of_atoms": 0.133, "formation_energy_eV_per_atom": -1.028, "structure_is_by_analogy": true}, {"formula": "PdP2", "space_group": "C2/c", "share_of_atoms": 0.1, "formation_energy_eV_per_atom": -0.497, "structure_is_from": "the Materials Project"}], "energy_above_that_mixture_meV_per_atom": 36}, "notes_on_the_results": {"notes": ["Through its 8 P, La shares faces with 4 La and 5 Pd, edges with 4 La, 2 Pd and 2 Cu, and corners with 4 La, 8 Pd and 4 Cu. Through its 4 P, Pd1 shares edges with 4 La and 4 Cu, and corners with 8 La and 8 Pd (Pd–P–Pd 120°). Through its 5 P, Pd2 shares faces with 5 La, edges with 4 Pd, and corners with 4 La, 6 Pd (Pd–P–Pd 120 to 127°) and 2 Cu. Through its 4 P, Cu shares edges with 4 La and 4 Pd, and corners with 8 La, 4 Pd and 4 Cu (Cu–P–Cu 120°).", "The formation energy is relative to double hcp La, fcc Pd (ferromagnetic in r²SCAN, unlike the real metal; the moments lower that metal by about 10 meV per Pd atom), fcc Cu and black P (measured enthalpies usually start from red P or else from white P, which lies higher).", "No lower state came from starting with parallel spins."]}, "run_times": {"relaxation_and_ground_state": ["The learned potential PET-MAD, first guess at the structure, which DFT may not use (10 atoms): 13 s on 4 vCPUs (Intel Xeon).", "r²SCAN single point, 5 runs (10 atoms): from 6 s (192 k-points, light settings) to 26 s (486 k-points) on 4 vCPUs (AMD EPYC), summing to 80 s.", "r²SCAN relaxation (10 atoms, 216 k-points, 5 steps): 30 s on 4 vCPUs (AMD EPYC).", "r²SCAN single point with band energies (10 atoms, 256 k-points, bands at 126 k-points): 13 s on 16 vCPUs (AMD EPYC).", "Together these used 12 vCPU-minutes."]}}